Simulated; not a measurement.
{"formula": "C12H22CaO14", "space_group": "C2", "property": "infrared spectrum", "method": {"name": "r²SCAN+rVV10, from the harmonic vibrations at Γ and the Born charges, with the response to a field in r²SCAN", "program": "dft", "known_error": "In our tests of r²SCAN on 200 measured infrared and Raman lines of 41 crystals, half of the frequencies were within 1.6% and nine in ten within 7%, soft ones worst, but no intensity was compared with a measurement."}, "notes": ["By symmetry, the optical modes are 72A + 72B, seen in both Raman and infrared spectra.", "Only a few kinds of bond are examined in naming a mode's motion, so it may also stretch others.", "The lines are at their harmonic, transverse frequencies. Stability away from Γ wasn't calculated. Intensities are areas, averaged over directions and for a mole of the formula as it's written. A relative one has the largest as 100. Brackets give the direction of the field that is absorbed. Only the main shares of the kinetic energy are given.", "Harmonic stretches of bonds to H lie several per cent above the real ones.", "The remaining notes are on the crystal's structure and ground state.", "The gap in r²SCAN+rVV10 is typically 20 to 30% too narrow, by our tests."], "caution": "Some of these results are doubtful; see the notes after them.", "values": {"infrared_active_lines": 144, "strongest_line_cm-1": 2994, "its_intensity_km_per_mol": 3682, "total_intensity_km_per_mol": 27823, "highest_polar_longitudinal_frequency_cm-1": 3496, "lines": [{"frequency_cm-1": 68, "symmetry": "A (∥ b)", "relative_intensity": 0, "raman_active": true, "kinetic_energy": "O 63%, C 32%", "motion": "shifts C₆H₁₁O₇ groups"}, {"frequency_cm-1": 81, "symmetry": "B (⊥ b)", "relative_intensity": 0, "raman_active": true, "kinetic_energy": "O 46%, C 44%", "motion": "shifts C₆H₁₁O₇ groups"}, {"frequency_cm-1": 95, "symmetry": "A (∥ b)", "relative_intensity": 0, "raman_active": true, "kinetic_energy": "O 50%, C 33%"}, {"frequency_cm-1": 99, "symmetry": "B (⊥ b)", "relative_intensity": 0, "raman_active": true, "kinetic_energy": "O 62%, C 27%"}, {"frequency_cm-1": 111, "symmetry": "A (∥ b)", "relative_intensity": 1, "raman_active": true, "kinetic_energy": "O 73%, C 17%"}, {"frequency_cm-1": 112, "symmetry": "B (⊥ b)", "relative_intensity": 0, "raman_active": true, "kinetic_energy": "O 74%, C 19%"}, {"frequency_cm-1": 133, "symmetry": "A (∥ b)", "relative_intensity": 0, "raman_active": true, "kinetic_energy": "O 70%, C 21%", "motion": "turns C₆H₁₁O₇ groups"}, {"frequency_cm-1": 137, "symmetry": "B (⊥ b)", "relative_intensity": 0, "raman_active": true, "kinetic_energy": "O 63%, C 22%"}, {"frequency_cm-1": 142, "symmetry": "A (∥ b)", "relative_intensity": 0, "raman_active": true, "kinetic_energy": "O 70%, C 19%", "motion": "bends C₆H₁₁O₇ groups"}, {"frequency_cm-1": 143, "symmetry": "B (⊥ b)", "relative_intensity": 0, "raman_active": true, "kinetic_energy": "O 80%", "motion": "bends C₆H₁₁O₇ groups"}, {"frequency_cm-1": 152, "symmetry": "A (∥ b)", "relative_intensity": 0, "raman_active": true, "kinetic_energy": "O 73%", "motion": "bends C₆H₁₁O₇ groups"}, {"frequency_cm-1": 167, "symmetry": "A (∥ b)", "relative_intensity": 0, "raman_active": true, "kinetic_energy": "O 72%, C 16%", "motion": "bends C₆H₁₁O₇ groups"}, {"frequency_cm-1": 170, "symmetry": "B (⊥ b)", "relative_intensity": 0, "raman_active": true, "kinetic_energy": "O 81%", "motion": "bends C₆H₁₁O₇ groups"}, {"frequency_cm-1": 173, "symmetry": "A (∥ b)", "relative_intensity": 0, "raman_active": true, "kinetic_energy": "O 63%, C 31%"}, {"frequency_cm-1": 187, "symmetry": "B (⊥ b)", "relative_intensity": 0, "raman_active": true, "kinetic_energy": "O 80%", "motion": "bends C₆H₁₁O₇ groups"}, {"frequency_cm-1": 195, "symmetry": "A (∥ b)", "relative_intensity": 0, "raman_active": true, "kinetic_energy": "O 77%", "motion": "bends C₆H₁₁O₇ groups"}, {"frequency_cm-1": 196, "symmetry": "B (⊥ b)", "relative_intensity": 0, "raman_active": true, "kinetic_energy": "O 79%", "motion": "bends C₆H₁₁O₇ groups"}, {"frequency_cm-1": 209, "symmetry": "A (∥ b)", "relative_intensity": 0, "raman_active": true, "kinetic_energy": "O 75%, C 17%", "motion": "bends C₆H₁₁O₇ groups"}, {"frequency_cm-1": 212, "symmetry": "B (⊥ b)", "relative_intensity": 0, "raman_active": true, "kinetic_energy": "O 68%"}, {"frequency_cm-1": 241, "symmetry": "B (⊥ b)", "relative_intensity": 1, "raman_active": true, "kinetic_energy": "O 61%", "motion": "bends C₆H₁₁O₇ groups"}, {"frequency_cm-1": 243, "symmetry": "B (⊥ b)", "relative_intensity": 0, "raman_active": true, "kinetic_energy": "O 50%, Ca 34%", "motion": "bends C₆H₁₁O₇ groups"}, {"frequency_cm-1": 249, "symmetry": "A (∥ b)", "relative_intensity": 0, "raman_active": true, "kinetic_energy": "O 73%", "motion": "bends C₆H₁₁O₇ groups"}, {"frequency_cm-1": 257, "symmetry": "A (∥ b)", "relative_intensity": 0, "raman_active": true, "kinetic_energy": "O 77%", "motion": "bends C₆H₁₁O₇ groups"}, {"frequency_cm-1": 261, "symmetry": "B (⊥ b)", "relative_intensity": 4, "raman_active": true, "kinetic_energy": "O 53%, Ca 31%", "motion": "bends C₆H₁₁O₇ groups"}, {"frequency_cm-1": 278, "symmetry": "A (∥ b)", "relative_intensity": 0, "raman_active": true, "kinetic_energy": "O 73%, C 17%", "motion": "bends C₆H₁₁O₇ groups"}, {"frequency_cm-1": 284, "symmetry": "B (⊥ b)", "relative_intensity": 2, "raman_active": true, "kinetic_energy": "O 67%, C 20%", "motion": "bends C₆H₁₁O₇ groups"}, {"frequency_cm-1": 297, "symmetry": "A (∥ b)", "relative_intensity": 2, "raman_active": true, "kinetic_energy": "O 48%, Ca 32%, C 15%"}, {"frequency_cm-1": 299, "symmetry": "B (⊥ b)", "relative_intensity": 0, "raman_active": true, "kinetic_energy": "O 55%, C 18%, Ca 18%", "motion": "bends C₆H₁₁O₇ groups"}, {"frequency_cm-1": 303, "symmetry": "A (∥ b)", "relative_intensity": 0, "raman_active": true, "kinetic_energy": "O 67%, C 21%", "motion": "bends C₆H₁₁O₇ groups"}, {"frequency_cm-1": 312, "symmetry": "B (⊥ b)", "relative_intensity": 0, "raman_active": true, "kinetic_energy": "O 73%, C 18%", "motion": "bends C₆H₁₁O₇ groups"}, {"frequency_cm-1": 329, "symmetry": "A (∥ b)", "relative_intensity": 0, "raman_active": true, "kinetic_energy": "O 62%, H 21%, C 16%", "motion": "bends C₆H₁₁O₇ groups"}, {"frequency_cm-1": 336, "symmetry": "B (⊥ b)", "relative_intensity": 3, "raman_active": true, "kinetic_energy": "O 48%, H 21%, Ca 19%", "motion": "bends C₆H₁₁O₇ groups"}, {"frequency_cm-1": 357, "symmetry": "A (∥ b)", "relative_intensity": 0, "raman_active": true, "kinetic_energy": "O 67%, C 20%", "motion": "bends C₆H₁₁O₇ groups"}, {"frequency_cm-1": 370, "symmetry": "B (⊥ b)", "relative_intensity": 0, "raman_active": true, "kinetic_energy": "O 63%, C 26%", "motion": "bends C₆H₁₁O₇ groups"}, {"frequency_cm-1": 378, "symmetry": "B (⊥ b)", "relative_intensity": 0, "raman_active": true, "kinetic_energy": "O 74%", "motion": "bends C₆H₁₁O₇ groups"}, {"frequency_cm-1": 383, "symmetry": "A (∥ b)", "relative_intensity": 0, "raman_active": true, "kinetic_energy": "O 80%", "motion": "bends C₆H₁₁O₇ groups"}, {"frequency_cm-1": 407, "symmetry": "B (⊥ b)", "relative_intensity": 2, "raman_active": true, "kinetic_energy": "O 62%, C 16%", "motion": "bends C₆H₁₁O₇ groups"}, {"frequency_cm-1": 422, "symmetry": "A (∥ b)", "relative_intensity": 0, "raman_active": true, "kinetic_energy": "O 58%, C 25%", "motion": "bends C₆H₁₁O₇ groups"}, {"frequency_cm-1": 453, "symmetry": "A (∥ b)", "relative_intensity": 1, "raman_active": true, "kinetic_energy": "O 72%, C 19%", "motion": "bends C₆H₁₁O₇ groups"}, {"frequency_cm-1": 458, "symmetry": "B (⊥ b)", "relative_intensity": 2, "raman_active": true, "kinetic_energy": "O 67%, C 23%", "motion": "bends C₆H₁₁O₇ groups"}, {"frequency_cm-1": 480, "symmetry": "A (∥ b)", "relative_intensity": 0, "raman_active": true, "kinetic_energy": "C 41%, O 34%, H 25%", "motion": "bends C₆H₁₁O₇ groups"}, {"frequency_cm-1": 481, "symmetry": "B (⊥ b)", "relative_intensity": 0, "raman_active": true, "kinetic_energy": "O 39%, C 37%, H 23%", "motion": "bends C₆H₁₁O₇ groups"}, {"frequency_cm-1": 504, "symmetry": "B (⊥ b)", "relative_intensity": 2, "raman_active": true, "kinetic_energy": "O 51%, C 36%", "motion": "bends C₆H₁₁O₇ groups"}, {"frequency_cm-1": 509, "symmetry": "A (∥ b)", "relative_intensity": 0, "raman_active": true, "kinetic_energy": "O 53%, C 35%", "motion": "bends C₆H₁₁O₇ groups"}, {"frequency_cm-1": 581, "symmetry": "B (⊥ b)", "relative_intensity": 0, "raman_active": true, "kinetic_energy": "O 67%, C 20%", "motion": "bends C₆H₁₁O₇ groups"}, {"frequency_cm-1": 581, "symmetry": "A (∥ b)", "relative_intensity": 1, "raman_active": true, "kinetic_energy": "O 68%, C 20%", "motion": "bends C₆H₁₁O₇ groups"}, {"frequency_cm-1": 648, "symmetry": "B (⊥ b)", "relative_intensity": 2, "raman_active": true, "kinetic_energy": "C 55%, O 26%, H 18%", "motion": "bends C₆H₁₁O₇ groups"}, {"frequency_cm-1": 656, "symmetry": "A (∥ b)", "relative_intensity": 0, "raman_active": true, "kinetic_energy": "C 55%, O 27%, H 18%", "motion": "bends C₆H₁₁O₇ groups"}, {"frequency_cm-1": 691, "symmetry": "B (⊥ b)", "relative_intensity": 5, "raman_active": true, "kinetic_energy": "H 89%", "motion": "bends C₆H₁₁O₇ groups"}, {"frequency_cm-1": 699, "symmetry": "A (∥ b)", "relative_intensity": 2, "raman_active": true, "kinetic_energy": "H 93%", "motion": "bends C₆H₁₁O₇ groups"}, {"frequency_cm-1": 707, "symmetry": "B (⊥ b)", "relative_intensity": 3, "raman_active": true, "kinetic_energy": "H 43%, C 32%, O 25%", "motion": "bends C₆H₁₁O₇ groups"}, {"frequency_cm-1": 712, "symmetry": "A (∥ b)", "relative_intensity": 0, "raman_active": true, "kinetic_energy": "C 49%, O 29%, H 22%", "motion": "bends C₆H₁₁O₇ groups"}, {"frequency_cm-1": 739, "symmetry": "B (⊥ b)", "relative_intensity": 2, "raman_active": true, "kinetic_energy": "H 55%, C 33%", "motion": "bends C₆H₁₁O₇ groups"}, {"frequency_cm-1": 743, "symmetry": "A (∥ b)", "relative_intensity": 8, "raman_active": true, "kinetic_energy": "H 83%", "motion": "bends C₆H₁₁O₇ groups"}, {"frequency_cm-1": 754, "symmetry": "B (⊥ b)", "relative_intensity": 5, "raman_active": true, "kinetic_energy": "H 68%, C 20%", "motion": "bends C₆H₁₁O₇ groups"}, {"frequency_cm-1": 757, "symmetry": "A (∥ b)", "relative_intensity": 11, "raman_active": true, "kinetic_energy": "H 58%, C 26%, O 16%", "motion": "bends C₆H₁₁O₇ groups"}, {"frequency_cm-1": 766, "symmetry": "A (∥ b)", "relative_intensity": 1, "raman_active": true, "kinetic_energy": "C 44%, O 35%, H 21%", "motion": "bends C₆H₁₁O₇ groups"}, {"frequency_cm-1": 774, "symmetry": "B (⊥ b)", "relative_intensity": 0, "raman_active": true, "kinetic_energy": "C 42%, O 34%, H 24%", "motion": "bends C₆H₁₁O₇ groups"}, {"frequency_cm-1": 798, "symmetry": "B (⊥ b)", "relative_intensity": 4, "raman_active": true, "kinetic_energy": "C 43%, H 31%, O 25%", "motion": "bends C₆H₁₁O₇ groups"}, {"frequency_cm-1": 804, "symmetry": "A (∥ b)", "relative_intensity": 7, "raman_active": true, "kinetic_energy": "H 50%, C 33%, O 17%", "motion": "bends C₆H₁₁O₇ groups"}, {"frequency_cm-1": 812, "symmetry": "A (∥ b)", "relative_intensity": 0, "raman_active": true, "kinetic_energy": "H 75%", "motion": "bends C₆H₁₁O₇ groups"}, {"frequency_cm-1": 826, "symmetry": "B (⊥ b)", "relative_intensity": 4, "raman_active": true, "kinetic_energy": "H 93%", "motion": "bends C₆H₁₁O₇ groups"}, {"frequency_cm-1": 872, "symmetry": "B (⊥ b)", "relative_intensity": 3, "raman_active": true, "kinetic_energy": "C 41%, H 39%, O 20%"}, {"frequency_cm-1": 876, "symmetry": "A (∥ b)", "relative_intensity": 0, "raman_active": true, "kinetic_energy": "H 43%, C 38%, O 19%", "motion": "bends C₆H₁₁O₇ groups"}, {"frequency_cm-1": 877, "symmetry": "B (⊥ b)", "relative_intensity": 8, "raman_active": true, "kinetic_energy": "H 75%", "motion": "bends C₆H₁₁O₇ groups"}, {"frequency_cm-1": 882, "symmetry": "A (∥ b)", "relative_intensity": 0, "raman_active": true, "kinetic_energy": "H 70%, C 18%", "motion": "bends C₆H₁₁O₇ groups"}, {"frequency_cm-1": 913, "symmetry": "B (⊥ b)", "relative_intensity": 4, "raman_active": true, "kinetic_energy": "C 54%, H 28%, O 17%"}, {"frequency_cm-1": 916, "symmetry": "A (∥ b)", "relative_intensity": 0, "raman_active": true, "kinetic_energy": "C 50%, H 33%, O 17%"}, {"frequency_cm-1": 944, "symmetry": "B (⊥ b)", "relative_intensity": 0, "raman_active": true, "kinetic_energy": "C 41%, H 39%, O 20%", "motion": "bends C₆H₁₁O₇ groups"}, {"frequency_cm-1": 956, "symmetry": "A (∥ b)", "relative_intensity": 0, "raman_active": true, "kinetic_energy": "H 41%, C 40%, O 19%", "motion": "bends C₆H₁₁O₇ groups"}, {"frequency_cm-1": 963, "symmetry": "B (⊥ b)", "relative_intensity": 2, "raman_active": true, "kinetic_energy": "C 47%, O 40%", "motion": "stretches C–C"}, {"frequency_cm-1": 964, "symmetry": "A (∥ b)", "relative_intensity": 0, "raman_active": true, "kinetic_energy": "C 47%, O 39%", "motion": "stretches C–C"}, {"frequency_cm-1": 1005, "symmetry": "A (∥ b)", "relative_intensity": 10, "raman_active": true, "kinetic_energy": "C 56%, O 32%", "motion": "stretches C–O"}, {"frequency_cm-1": 1021, "symmetry": "B (⊥ b)", "relative_intensity": 4, "raman_active": true, "kinetic_energy": "C 57%, O 30%", "motion": "stretches C–O"}, {"frequency_cm-1": 1039, "symmetry": "B (⊥ b)", "relative_intensity": 5, "raman_active": true, "kinetic_energy": "C 63%, O 20%, H 17%"}, {"frequency_cm-1": 1040, "symmetry": "A (∥ b)", "relative_intensity": 0, "raman_active": true, "kinetic_energy": "C 67%, H 17%, O 16%"}, {"frequency_cm-1": 1070, "symmetry": "B (⊥ b)", "relative_intensity": 0, "raman_active": true, "kinetic_energy": "C 63%, H 24%"}, {"frequency_cm-1": 1071, "symmetry": "A (∥ b)", "relative_intensity": 0, "raman_active": true, "kinetic_energy": "C 63%, H 24%"}, {"frequency_cm-1": 1087, "symmetry": "B (⊥ b)", "relative_intensity": 19, "raman_active": true, "kinetic_energy": "C 63%, O 24%", "motion": "stretches C–O"}, {"frequency_cm-1": 1099, "symmetry": "A (∥ b)", "relative_intensity": 5, "raman_active": true, "kinetic_energy": "C 61%, O 27%", "motion": "stretches C–O"}, {"frequency_cm-1": 1113, "symmetry": "B (⊥ b)", "relative_intensity": 4, "raman_active": true, "kinetic_energy": "C 57%, O 29%", "motion": "stretches C–O"}, {"frequency_cm-1": 1118, "symmetry": "A (∥ b)", "relative_intensity": 1, "raman_active": true, "kinetic_energy": "C 58%, H 23%, O 19%"}, {"frequency_cm-1": 1123, "symmetry": "A (∥ b)", "relative_intensity": 2, "raman_active": true, "kinetic_energy": "C 57%, H 30%"}, {"frequency_cm-1": 1124, "symmetry": "B (⊥ b)", "relative_intensity": 3, "raman_active": true, "kinetic_energy": "C 63%, H 31%"}, {"frequency_cm-1": 1129, "symmetry": "B (⊥ b)", "relative_intensity": 1, "raman_active": true, "kinetic_energy": "C 56%, H 30%"}, {"frequency_cm-1": 1133, "symmetry": "A (∥ b)", "relative_intensity": 0, "raman_active": true, "kinetic_energy": "C 59%, H 25%, O 16%", "motion": "stretches C–O"}, {"frequency_cm-1": 1222, "symmetry": "A (∥ b)", "relative_intensity": 0, "raman_active": true, "kinetic_energy": "H 82%", "motion": "bends C₆H₁₁O₇ groups"}, {"frequency_cm-1": 1223, "symmetry": "B (⊥ b)", "relative_intensity": 0, "raman_active": true, "kinetic_energy": "H 84%", "motion": "bends C₆H₁₁O₇ groups"}, {"frequency_cm-1": 1235, "symmetry": "B (⊥ b)", "relative_intensity": 8, "raman_active": true, "kinetic_energy": "H 92%", "motion": "bends C₆H₁₁O₇ groups"}, {"frequency_cm-1": 1238, "symmetry": "A (∥ b)", "relative_intensity": 0, "raman_active": true, "kinetic_energy": "H 93%", "motion": "bends C₆H₁₁O₇ groups"}, {"frequency_cm-1": 1260, "symmetry": "A (∥ b)", "relative_intensity": 0, "raman_active": true, "kinetic_energy": "H 80%, C 18%", "motion": "bends C₆H₁₁O₇ groups"}, {"frequency_cm-1": 1261, "symmetry": "B (⊥ b)", "relative_intensity": 3, "raman_active": true, "kinetic_energy": "H 85%", "motion": "bends C₆H₁₁O₇ groups"}, {"frequency_cm-1": 1279, "symmetry": "A (∥ b)", "relative_intensity": 7, "raman_active": true, "kinetic_energy": "H 76%, C 19%", "motion": "bends C₆H₁₁O₇ groups"}, {"frequency_cm-1": 1282, "symmetry": "B (⊥ b)", "relative_intensity": 2, "raman_active": true, "kinetic_energy": "H 85%", "motion": "bends C₆H₁₁O₇ groups"}, {"frequency_cm-1": 1285, "symmetry": "A (∥ b)", "relative_intensity": 0, "raman_active": true, "kinetic_energy": "H 87%", "motion": "bends C₆H₁₁O₇ groups"}, {"frequency_cm-1": 1293, "symmetry": "B (⊥ b)", "relative_intensity": 0, "raman_active": true, "kinetic_energy": "H 74%, C 23%", "motion": "bends C₆H₁₁O₇ groups"}, {"frequency_cm-1": 1297, "symmetry": "B (⊥ b)", "relative_intensity": 2, "raman_active": true, "kinetic_energy": "H 76%, C 22%", "motion": "bends C₆H₁₁O₇ groups"}, {"frequency_cm-1": 1298, "symmetry": "A (∥ b)", "relative_intensity": 1, "raman_active": true, "kinetic_energy": "H 76%, C 23%", "motion": "bends C₆H₁₁O₇ groups"}, {"frequency_cm-1": 1340, "symmetry": "B (⊥ b)", "relative_intensity": 2, "raman_active": true, "kinetic_energy": "H 75%, C 19%", "motion": "bends C₆H₁₁O₇ groups"}, {"frequency_cm-1": 1342, "symmetry": "A (∥ b)", "relative_intensity": 6, "raman_active": true, "kinetic_energy": "H 76%, C 19%", "motion": "bends C₆H₁₁O₇ groups"}, {"frequency_cm-1": 1356, "symmetry": "B (⊥ b)", "relative_intensity": 2, "raman_active": true, "kinetic_energy": "H 75%, C 23%", "motion": "bends C₆H₁₁O₇ groups"}, {"frequency_cm-1": 1359, "symmetry": "A (∥ b)", "relative_intensity": 0, "raman_active": true, "kinetic_energy": "H 76%, C 23%", "motion": "bends C₆H₁₁O₇ groups"}, {"frequency_cm-1": 1375, "symmetry": "B (⊥ b)", "relative_intensity": 2, "raman_active": true, "kinetic_energy": "H 80%, C 18%", "motion": "bends C₆H₁₁O₇ groups"}, {"frequency_cm-1": 1377, "symmetry": "A (∥ b)", "relative_intensity": 1, "raman_active": true, "kinetic_energy": "H 79%, C 20%", "motion": "bends C₆H₁₁O₇ groups"}, {"frequency_cm-1": 1385, "symmetry": "B (⊥ b)", "relative_intensity": 4, "raman_active": true, "kinetic_energy": "H 74%, C 23%", "motion": "bends C₆H₁₁O₇ groups"}, {"frequency_cm-1": 1391, "symmetry": "A (∥ b)", "relative_intensity": 3, "raman_active": true, "kinetic_energy": "H 75%, C 19%", "motion": "bends C₆H₁₁O₇ groups"}, {"frequency_cm-1": 1395, "symmetry": "A (∥ b)", "relative_intensity": 0, "raman_active": true, "kinetic_energy": "H 71%, C 24%", "motion": "bends C₆H₁₁O₇ groups"}, {"frequency_cm-1": 1399, "symmetry": "B (⊥ b)", "relative_intensity": 2, "raman_active": true, "kinetic_energy": "H 67%, C 23%", "motion": "bends C₆H₁₁O₇ groups"}, {"frequency_cm-1": 1410, "symmetry": "B (⊥ b)", "relative_intensity": 3, "raman_active": true, "kinetic_energy": "H 74%, C 21%", "motion": "bends C₆H₁₁O₇ groups"}, {"frequency_cm-1": 1412, "symmetry": "A (∥ b)", "relative_intensity": 3, "raman_active": true, "kinetic_energy": "H 58%, C 29%", "motion": "bends C₆H₁₁O₇ groups"}, {"frequency_cm-1": 1416, "symmetry": "A (∥ b)", "relative_intensity": 1, "raman_active": true, "kinetic_energy": "H 39%, C 38%, O 22%"}, {"frequency_cm-1": 1422, "symmetry": "B (⊥ b)", "relative_intensity": 5, "raman_active": true, "kinetic_energy": "C 44%, H 30%, O 26%", "motion": "stretches C–O symmetrically"}, {"frequency_cm-1": 1450, "symmetry": "B (⊥ b)", "relative_intensity": 4, "raman_active": true, "kinetic_energy": "H 83%", "motion": "bends C₆H₁₁O₇ groups"}, {"frequency_cm-1": 1451, "symmetry": "A (∥ b)", "relative_intensity": 3, "raman_active": true, "kinetic_energy": "H 84%", "motion": "bends C₆H₁₁O₇ groups"}, {"frequency_cm-1": 1457, "symmetry": "B (⊥ b)", "relative_intensity": 15, "raman_active": true, "kinetic_energy": "H 62%, C 30%", "motion": "bends C₆H₁₁O₇ groups"}, {"frequency_cm-1": 1462, "symmetry": "A (∥ b)", "relative_intensity": 1, "raman_active": true, "kinetic_energy": "H 64%, C 27%", "motion": "bends C₆H₁₁O₇ groups"}, {"frequency_cm-1": 1469, "symmetry": "B (⊥ b)", "relative_intensity": 0, "raman_active": true, "kinetic_energy": "H 94%", "motion": "bends C₆H₁₁O₇ groups"}, {"frequency_cm-1": 1475, "symmetry": "B (⊥ b)", "relative_intensity": 4, "raman_active": true, "kinetic_energy": "H 77%, C 15%", "motion": "bends C₆H₁₁O₇ groups"}, {"frequency_cm-1": 1475, "symmetry": "A (∥ b)", "relative_intensity": 4, "raman_active": true, "kinetic_energy": "H 92%", "motion": "bends C₆H₁₁O₇ groups"}, {"frequency_cm-1": 1479, "symmetry": "A (∥ b)", "relative_intensity": 5, "raman_active": true, "kinetic_energy": "H 79%", "motion": "bends C₆H₁₁O₇ groups"}, {"frequency_cm-1": 1620, "symmetry": "B (⊥ b)", "relative_intensity": 35, "raman_active": true, "kinetic_energy": "C 68%, O 25%", "motion": "stretches C–O antisymmetrically"}, {"frequency_cm-1": 1627, "symmetry": "A (∥ b)", "relative_intensity": 10, "raman_active": true, "kinetic_energy": "C 68%, O 25%", "motion": "stretches C–O antisymmetrically"}, {"frequency_cm-1": 2989, "symmetry": "A (∥ b)", "relative_intensity": 5, "raman_active": true, "kinetic_energy": "H 93%", "motion": "stretches C–H"}, {"frequency_cm-1": 2989, "symmetry": "B (⊥ b)", "relative_intensity": 2, "raman_active": true, "kinetic_energy": "H 93%", "motion": "stretches C–H"}, {"frequency_cm-1": 2993, "symmetry": "B (⊥ b)", "relative_intensity": 3, "raman_active": true, "kinetic_energy": "H 93%", "motion": "stretches O–H"}, {"frequency_cm-1": 2994, "symmetry": "A (∥ b)", "relative_intensity": 100, "raman_active": true, "kinetic_energy": "H 93%", "motion": "stretches O–H"}, {"frequency_cm-1": 3013, "symmetry": "B (⊥ b)", "relative_intensity": 3, "raman_active": true, "kinetic_energy": "H 92%", "motion": "stretches C–H"}, {"frequency_cm-1": 3014, "symmetry": "A (∥ b)", "relative_intensity": 0, "raman_active": true, "kinetic_energy": "H 92%", "motion": "stretches C–H"}, {"frequency_cm-1": 3022, "symmetry": "A (∥ b)", "relative_intensity": 50, "raman_active": true, "kinetic_energy": "H 93%", "motion": "stretches C–H"}, {"frequency_cm-1": 3023, "symmetry": "B (⊥ b)", "relative_intensity": 4, "raman_active": true, "kinetic_energy": "H 93%", "motion": "stretches C–H"}, {"frequency_cm-1": 3058, "symmetry": "B (⊥ b)", "relative_intensity": 4, "raman_active": true, "kinetic_energy": "H 95%", "motion": "stretches C–H symmetrically"}, {"frequency_cm-1": 3060, "symmetry": "A (∥ b)", "relative_intensity": 0, "raman_active": true, "kinetic_energy": "H 95%", "motion": "stretches C–H symmetrically"}, {"frequency_cm-1": 3067, "symmetry": "B (⊥ b)", "relative_intensity": 2, "raman_active": true, "kinetic_energy": "H 92%", "motion": "stretches C–H"}, {"frequency_cm-1": 3068, "symmetry": "A (∥ b)", "relative_intensity": 2, "raman_active": true, "kinetic_energy": "H 92%", "motion": "stretches C–H"}, {"frequency_cm-1": 3114, "symmetry": "B (⊥ b)", "relative_intensity": 2, "raman_active": true, "kinetic_energy": "H 90%", "motion": "stretches C–H antisymmetrically"}, {"frequency_cm-1": 3117, "symmetry": "A (∥ b)", "relative_intensity": 0, "raman_active": true, "kinetic_energy": "H 90%", "motion": "stretches C–H antisymmetrically"}, {"frequency_cm-1": 3328, "symmetry": "A (∥ b)", "relative_intensity": 56, "raman_active": true, "kinetic_energy": "H 94%", "motion": "stretches O–H"}, {"frequency_cm-1": 3332, "symmetry": "B (⊥ b)", "relative_intensity": 85, "raman_active": true, "kinetic_energy": "H 94%", "motion": "stretches O–H"}, {"frequency_cm-1": 3353, "symmetry": "B (⊥ b)", "relative_intensity": 10, "raman_active": true, "kinetic_energy": "H 94%", "motion": "stretches O–H"}, {"frequency_cm-1": 3353, "symmetry": "A (∥ b)", "relative_intensity": 5, "raman_active": true, "kinetic_energy": "H 94%", "motion": "stretches O–H"}, {"frequency_cm-1": 3391, "symmetry": "B (⊥ b)", "relative_intensity": 47, "raman_active": true, "kinetic_energy": "H 94%", "motion": "stretches O–H"}, {"frequency_cm-1": 3394, "symmetry": "A (∥ b)", "relative_intensity": 21, "raman_active": true, "kinetic_energy": "H 94%", "motion": "stretches O–H"}, {"frequency_cm-1": 3474, "symmetry": "A (∥ b)", "relative_intensity": 7, "raman_active": true, "kinetic_energy": "H 94%", "motion": "stretches O–H"}, {"frequency_cm-1": 3482, "symmetry": "B (⊥ b)", "relative_intensity": 45, "raman_active": true, "kinetic_energy": "H 94%", "motion": "stretches O–H"}]}, "structure": {"cell": {"a": 15.56, "b": 5.747, "c": 8.988, "beta": 100.54}, "sites": [["Ca", "2a", 0, 0.0054, 0], ["H", "4c", 0.0144, 0.8849, 0.3705], ["H", "4c", 0.0817, 0.5431, 0.0877], ["H", "4c", 0.12, 0.743, 0.8236], ["H", "4c", 0.1151, 0.5696, 0.3626], ["H", "4c", 0.1289, 0.1958, 0.2562], ["H", "4c", 0.1209, 0.9739, 0.4608], ["H", "4c", 0.1163, 0.0625, 0.6648], ["H", "4c", 0.1882, 0.4134, 0.6168], ["H", "4c", 0.2116, 0.9058, 0.1873], ["H", "4c", 0.2242, 0.5286, 0.0865], ["H", "4c", 0.2491, 0.3587, 0.389], ["C", "4c", 0.0801, 0.9279, 0.3529], ["C", "4c", 0.118, 0.7177, 0.2863], ["C", "4c", 0.1201, 0.3129, 0.8392], ["C", "4c", 0.1472, 0.0753, 0.7844], ["C", "4c", 0.2122, 0.7623, 0.2681], ["C", "4c", 0.2467, 0.051, 0.7941], ["O", "4c", 0.064, 0.6771, 0.1435], ["O", "4c", 0.0716, 0.1215, 0.252], ["O", "4c", 0.0956, 0.3185, 0.9651], ["O", "4c", 0.1156, 0.9, 0.8698], ["O", "4c", 0.1248, 0.4842, 0.7541], ["O", "4c", 0.2354, 0.3399, 0.2788], ["O", "4c", 0.2382, 0.3301, 0.5885]], "relaxed_in": "r²SCAN+rVV10", "starting_structure": "a measured one from the Crystallography Open Database"}, "ground_state": {"method": "r²SCAN+rVV10", "program": "dft", "energy_above_hull_meV_per_atom": 182, "magnetic_order": "none"}, "notes_on_the_results": {"notes": ["The second strongest line, at 3332 cm⁻¹, is 85% as strong as the strongest, so a small error could make them change places.", "The Born charges, as means over directions and each element's atoms, are 2.40 for Ca, 0.28 for H, 0.70 for C and −1.22 for O. A line's dipole needn't follow from the mean Born charges, since their principal values run from −0.22 to 1.75 for H, from −0.33 to 2.89 for C and from −2.53 to −0.53 for O.", "The remaining notes are on the crystal's structure and ground state.", "Its volume ends 6% smaller than in the measured structure from which it began. The calculation leaves out thermal and zero-point expansion."]}, "run_times": {"this_property": ["r²SCAN+rVV10 finite-difference Γ-point phonons with their ground state (49 atoms, 30 k-points): 20 min on 16 vCPUs (Intel Xeon).", "r²SCAN DFPT permittivity and Born charges with their ground state (49 atoms, 30 k-points, further k-points of its own for the field's response): 50 s on 16 vCPUs (Intel Xeon).", "Together these used 5.5 vCPU-hours."]}}